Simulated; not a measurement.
{"formula": "SnHPO3", "space_group": "Cc", "property": "relaxed structure and formation energy", "method": {"name": "r²SCAN+rVV10", "program": "our DFT code", "known_error": "On layered crystals in our tests, it missed measured formation enthalpies by 0.08 eV per atom and volumes by 1.9% on average. Its competing phases and elements may have used any of our builds. Put on one zero, their energies agreed within 0.13 meV per atom in nine of ten, but about one magnetic run in fifty ended in another state."}, "notes": ["The values with spin–orbit coupling rest on a further run, with no atom moved. All the others leave it out.", "The hull is built from a list of measured and predicted phases of these elements, in the same method. Most of those were relaxed by a learned potential and then loosely by DFT, which in a few left the potential's cell as it was.", "A label such as O1 counts that element's sites, in the structure's order.", "Our list of phases has no other structure of this formula, so none was compared.", "The gap in r²SCAN+rVV10 is typically 20 to 30% too narrow, by our tests."], "structure": {"cell": {"a": 7.053, "b": 12.112, "c": 4.649, "beta": 122.48}, "sites": [["Sn", "4a", 0, 0.1333, 0], ["H", "4a", 0.055, 0.44, 0.5662], ["P", "4a", 0.3983, 0.1381, 0.8413], ["O", "4a", 0.0363, 0.2803, 0.2772], ["O", "4a", 0.2231, 0.0745, 0.5239], ["O", "4a", 0.2953, 0.1937, 0.0248]], "relaxed_in": "r²SCAN+rVV10", "before_relaxation": {"source": "a measured one from the Crystallography Open Database", "space_group": "Cc", "cell": {"a": 7.076, "b": 12.347, "c": 4.682, "beta": 120.93}, "sites": [["Sn", "4a", 0, 0.1354, 0], ["H", "4a", 0.0368, 0.4216, 0.5187], ["P", "4a", 0.3879, 0.1392, 0.8205], ["O", "4a", 0.0278, 0.2816, 0.2552], ["O", "4a", 0.2165, 0.0793, 0.5111], ["O", "4a", 0.2896, 0.1932, 0.0074]]}}, "values": {"formation_energy_eV_per_atom": -1.666, "energy_above_hull_meV_per_atom": 6, "cohesive_energy_eV_per_atom": 4.65, "band_gap_eV": 3.76, "gap_is_direct": false, "least_direct_gap_eV": 4.03, "density_g_per_cm3": 3.94, "volume_Å3_per_atom": 13.96, "magnetic_order": "none", "formation_energy_with_spin_orbit_eV_per_atom": -1.661, "band_gap_with_spin_orbit_eV": 3.72, "least_direct_gap_with_spin_orbit_eV": 4.01, "dimensions_of_bonding": 2, "is_polar": true, "nearest_neighbours_Å": {"H–P": 1.4, "P–O": 1.52, "Sn–O": 2.13}, "neighbours": {"Sn": "5 O (3 at 2.13 to 2.19 and 2 at 2.82 to 2.94 Å) [SnO₃ trigonal pyramid; 1 more O at 3.04 Å]", "H": "1 P at 1.40 Å", "P": "1 H at 1.40 Å and 3 O (1 at 1.52, 1 at 1.53 and 1 at 1.54 Å)", "O1": "1 P at 1.52 Å and 1 Sn at 2.13 Å (P–O–Sn 141°)", "O2": "1 P at 1.53 Å and 2 Sn at 2.19 and 2.94 Å", "O3": "1 P at 1.54 Å and 2 Sn at 2.15 and 2.82 Å"}, "shortest_distances_of_other_pairs_Å": {"Sn–P": 3.27, "Sn–Sn": 3.98}, "lowest_mixture_of_other_formulas": [{"formula": "SnHPO4", "space_group": "P2_1/c", "share_of_atoms": 0.875, "formation_energy_eV_per_atom": -1.905, "structure_is_from": "the Materials Project"}, {"formula": "SnP", "space_group": "P-3", "share_of_atoms": 0.083, "formation_energy_eV_per_atom": -0.064, "structure_is_from": "our own calculations"}, {"formula": "H2", "space_group": "I4/mmm", "share_of_atoms": 0.042, "formation_energy_eV_per_atom": -0.004, "structure_is_from": "the Materials Project"}], "energy_above_that_mixture_meV_per_atom": 6}, "measured": ["Measured at 295 K: a = 7.076 Å, b = 12.347 Å, c = 4.682 Å and β = 120.93° (Huang et al., Inorganic Chemistry, 2012; COD 4328407). The relaxed volume is 4.5% smaller. In the measured cell, the relaxed fractional coordinates put every atom but H within 0.07 Å of its measured place, and every H within 0.27 Å. A measured place of H is often rough, above all where it was found with X-rays, which hardly see H and put it too near the atom that it is bonded to.", "The measured span of the chemical-shift tensor of its Sn atoms is 1145 ppm, by ¹¹⁹Sn NMR (quoted by Alkan et al., 2016).", "Measured: volume 14.62 Å³/atom (295 K, diffraction)."], "repeats": [{"of": "relaxation and ground state", "report": ["VASP relaxed SnHPO₃ again in r²SCAN+rVV10, from our DFT code's structure but with its own starting spins, with VASP's own PAW files and energies of the elements. Our DFT code's values are in brackets.", "It has space group Cc, with a = 7.050 Å (7.053 Å), b = 12.101 Å (12.112 Å), c = 4.649 Å (4.649 Å), β = 122.54° (122.48°), and no atom shifted by more than 0.012 Å within the cell.", "Formation energy: −1.669 eV per atom (−1.666).", "Volume: 13.93 Å³ per atom (13.96).", "Gap: 3.76 eV (3.76)."], "run_times": {"this_calculation": ["The learned potential PET-OMat, finite-difference Hessian to precondition DFT's relaxation, 2 runs (12 atoms): 10 to 14 s each on 4 vCPUs (AMD EPYC)."]}}], "notes_on_the_results": {"notes": ["DFT reaches this structure both by itself and after a learned potential has taken the relaxation's first steps. No distortion of lower symmetry was looked for, except any that an order of spins or orbitals brings, so the crystal may be unstable against one.", "Through its 5 O, Sn shares corners with 4 Sn (Sn–O–Sn 101 to 112°) and 5 P. Through its 1 H and 3 O, P shares corners with 5 Sn.", "The strongest bonds, judged by their lengths, form layers, and the shortest contact between those is H–H at 2.74 Å. Between atoms other than H it is Sn–O at 2.94 Å.", "The formation energy is relative to grey Sn, H₂ molecules, black P (measured enthalpies usually start from red P or else from white P, which lies higher) and O₂ molecules.", "No moments survive from a start with parallel spins.", "The band gap is indirect, from Γ to a point near k = (0.17, 0.28, −0.56). The least direct gap lies at Γ. Here k is in the reciprocal axes of the conventional cell."]}, "run_times": {"relaxation_and_ground_state": ["Our DFT code, r²SCAN+rVV10 single point, 3 runs (12 atoms): from 9 s (45 k-points) to 44 s (48 k-points, spin-polarised) on 4 vCPUs, summing to 71 s.", "Our DFT code, r²SCAN+rVV10 relaxation, 4 runs (12 atoms): from 7 s (45 k-points, 4 steps) to 15 s (48 k-points, 10 steps) on 16 vCPUs (AMD EPYC), summing to 46 s.", "Our DFT code, r²SCAN+rVV10 single point with band energies (12 atoms, 60 k-points, bands at 119 k-points): 9 s on 16 vCPUs (AMD EPYC).", "Our DFT code, r²SCAN+rVV10 single point with band energies, 2 runs (12 atoms, 60 k-points): 9 s (bands at 17 k-points) and 11 s (bands at 32 k-points) on 4 vCPUs (AMD EPYC).", "Our DFT code, r²SCAN+rVV10+SOC single point with band energies (12 atoms, 45 k-points, bands at 12 k-points): 9 s on 16 vCPUs (AMD EPYC).", "Together these used 23 vCPU-minutes."]}}